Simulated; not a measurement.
{"subject": "Diffusion of one Au adatom on bare α-quartz SiO₂(0001), closed by siloxane bridges", "series": ["Adatoms on bare α-quartz SiO₂(0001), closed by siloxane bridges, in which the adatom changes", "Au adatoms on bare faces of compounds and semiconductors, in which the substrate changes"], "substrate": "The cell has H₁₄O₇₇Si₃₅ and one adatom, in 12.88 × 12.88 Å at 120°, and is 23.4 Å high. The slab was cut from the bulk crystal, with five planes of Si. Its lowest layers are held at the bulk's places, and their cut bonds are capped with OH. Its top was annealed with the learned potential PET-MAD-S 1.6, and r²SCAN+rVV10 then chose among several forms. Its lattice constants are r²SCAN+rVV10's. Its highest filled level lies at its back. The clean slab was relaxed in each semilocal method, also from one random shake, which found nothing lower by over 0.02 eV.", "method": {"r²SCAN+rVV10": "Plane-wave PAW in the DFT code, with a cutoff of 570 eV (the middle of a smooth one), 2 × 2 k-points centred on Γ, Gaussian smearing of 0.01 eV extrapolated to zero, and a dipole correction. Spin is collinear, with a free moment. Each site and saddle is converged to 0.03 eV/Å on DFT's own forces, and each saddle's DFT curvature along its path is negative or nearly zero, unless a doubt says otherwise. Forces had an SCF tolerance of 1e-6 eV an atom, which is looser than the default. Each energy had the default, and the program's search for lower electronic states.", "rev-vdW-DF2": "Converged in the same way in the same cell, with a cutoff of 510 eV. r²SCAN+rVV10's points didn't give its barriers, so it had a search of its own, from those paths.", "PBEsol": "Converged in the same way in the same cell, with a cutoff of 510 eV. Its points began at r²SCAN+rVV10's, and it had no search of its own for other sites or paths.", "HSE06+D3(BJ)": "Single points on r²SCAN+rVV10's structures, at 510 eV, with the search for lower electronic states. D3 has its published weights, under which its coefficients can jump along a path, so the barriers are HSE06's without it. Only each route's highest saddle was repeated.", "search": "The learned potential PET-MAD-S v1.6.0 and then PET-OMat-S v1.0.0 and then PET-MAD-S v1.6.0, corrected to this case's 219 r²SCAN+rVV10 points, proposed the structures. From 18 unlike places it found 1 site and traced 6 paths between sites. Exchange with the surface's atoms isn't covered. Every energy here is DFT's, but which sites a saddle joins, and the stability of each point in other directions, rest on that corrected potential. Routes that stop at a minimum beneath the surface weren't sought.", "left_out": "The energies have no zero-point or thermal part, and no spin–orbit coupling. The cell is neutral, and the surface has no defects but those named."}, "known_errors": ["Against 87 measured barriers on flat faces, mostly of metals, r²SCAN+rVV10's median error is 26% (0.08 eV), more often too high than too low, which misses our mark of 20%. Between cases that share an adatom or a substrate and differ by over 0.1 eV, it has the right order in 169 of 186 pairs, with a mean error of 47% of the mean difference. The measurements have errors too, and those of different laboratories sometimes differ severalfold. Only 9 of them aren't on metals (Ge(001), Si(001), TiO2(110), graphene), and there the median error is 31% (0.09 eV), or 26% in PBEsol.", "Against 26 measured adsorption energies of metal atoms, nearly all on metals, r²SCAN+rVV10's median error is 26% (0.53 eV; always guessing the measured median gives 15%), and it binds too strongly in 21. That misses our mark of 10%.", "A harder search from other starts, begun on another potential, was made for 19 random cases of this sort (4 slower ones, on the less symmetric faces above all, had not ended, and may do worse). It changed 1 of 18 barriers by over 0.03 eV (+0.12 eV), and 3 more had a value in only one of the searches. Rearranged structures are only met by chance, and it met one over 0.1 eV below the usual search's lowest in 4 of those cases. In one its lowest site was 0.1 eV (3%) lower.", "Thicker or wider slabs of this sort weren't tried with an adatom."], "meanings": "An adsorption energy is from the clean slab and the free atom, and is negative where the atom binds. A barrier for hopping is the highest saddle on the lowest route that was found from the adatom's lowest site to a copy of it, less that site's energy. A structure counts as rearranged, and not as a site, if an atom of the slab has left its place, or if the adatom lies over 2 Å below where it would touch the slab from above (by covalent radii).", "energies_eV": {"barrier for hopping, in the easiest direction": {"r²SCAN+rVV10": 0.053, "rev-vdW-DF2": 0.029, "PBEsol": 0.009}, "barrier for hopping, in any other direction": {"r²SCAN+rVV10": 0.064, "rev-vdW-DF2": 0.032, "PBEsol": 0.015, "HSE06": 0.002}, "adsorption energy": {"r²SCAN+rVV10": -0.277, "rev-vdW-DF2": -0.169, "PBEsol": -0.069, "HSE06+D3(BJ)": -0.259}}, "not_found": ["HSE06 has no barrier for hopping in the easiest direction, as it puts the saddle's structure 0.012 eV below the site's."], "agreement_between_methods": ["The barrier for hopping spans 0.044 eV among these 3 methods, or 145% of their mean size.", "The adsorption energy spans 0.208 eV among these 4 methods, or 107% of their mean size.", "They agree on the sign of each energy that more than one of them gives."], "rates_per_second": {"about": "At 25, 100, 250 and 400 °C, for crossing one copy of that saddle from the site that its barrier counts from, by transition-state theory with no tunnelling or recrossing. The prefactors haven't been checked against measurements, and an error of 0.1 eV in a barrier changes a rate 49-fold at 25 °C and 5.6-fold at 400 °C.", "hopping, in the easiest direction": {"prefactor": "6.2e12, 7.8e12, 1.1e13, 1.4e13 (assumed to be kT/h, so these rates may be tenfold off or more)", "note": "The barrier is under 3 kT from 25 °C in r²SCAN+rVV10, rev-vdW-DF2 and PBEsol. The motion is then no longer by separate hops, and the rate is only a scale.", "r²SCAN+rVV10": "7.9e11, 1.5e12, 3.4e12, 5.6e12", "rev-vdW-DF2": "2.0e12, 3.2e12, 5.7e12, 8.5e12", "PBEsol": "4.4e12, 5.9e12, 8.9e12, 1.2e13", "fastest_over_slowest": "5.5, 3.9, 2.7, 2.1"}, "hopping, in any other direction": {"prefactor": "6.2e12, 7.8e12, 1.1e13, 1.4e13 (assumed to be kT/h, so these rates may be tenfold off or more)", "note": "The barrier is under 3 kT from 25 °C in r²SCAN+rVV10, rev-vdW-DF2, PBEsol and HSE06. The motion is then no longer by separate hops, and the rate is only a scale.", "r²SCAN+rVV10": "5.1e11, 1.1e12, 2.6e12, 4.7e12", "rev-vdW-DF2": "1.8e12, 2.9e12, 5.4e12, 8.1e12", "PBEsol": "3.5e12, 4.9e12, 7.8e12, 1.1e13", "HSE06": "5.7e12, 7.3e12, 1.0e13, 1.4e13", "fastest_over_slowest": "11, 6.9, 4, 2.9"}}, "routes_in_r²SCAN+rVV10": {"barrier for hopping, in the easiest direction": "On the corrected potential the route has 1 move, of 4.9 Å, and advances by (-4.6, 1.6) Å.", "barrier for hopping, in any other direction": "On the corrected potential the route has 1 move, of 4.9 Å, and advances by (3.7, 3.2) Å."}, "sites_and_saddles_in_r²SCAN+rVV10": {"lowest site": {"nearest_neighbours_A": "1 O at 3.01, 2 O at 3.06, 1 O at 3.70, 1 O at 3.76, 1 Si at 3.99, 1 Si at 4.00", "height_over_the_clean_slab's_outermost_atom_A": 2.28, "most_displaced_atom_of_the_slab": "O, by 0.02 Å", "adatom's_Bader_charge_e": 0.01, "adatom's_Hirshfeld_moment_muB": 0.89, "cell's_moment_muB": 1.0, "highest_filled_and_lowest_empty_level_at_the_sampled_k_points_from_the_vacuum_eV": {"r²SCAN+rVV10": [-5.95, -4.67], "HSE06+D3(BJ)": [-5.92, -4.11]}, "atoms_around_the_adatom_A": "Au 0.00 0.00 0.00; O 0.48 -1.90 -2.28; O -1.63 0.57 -2.52; O 1.54 1.19 -2.36; O -0.44 2.88 -2.28; O -2.14 -2.00 -2.36; Si -2.67 -0.59 -2.91; Si -1.71 2.13 -2.92; O 2.96 -1.02 -2.50; Si -0.79 -2.66 -2.92; Si 1.01 2.61 -2.91; Si 1.94 -2.18 -2.91; Si 2.89 0.53 -2.92"}, "saddle of the hop in the easiest direction": {"energy_over_the_lowest_site_eV": 0.053, "nearest_neighbours_A": "1 O at 2.98, 1 O at 3.28, 1 O at 3.41, 1 Si at 3.48, 1 Si at 3.62", "height_over_the_clean_slab's_outermost_atom_A": 2.59, "most_displaced_atom_of_the_slab": "O, by 0.04 Å", "adatom's_Bader_charge_e": 0.01, "adatom's_Hirshfeld_moment_muB": 0.9, "cell's_moment_muB": 1.0, "highest_filled_and_lowest_empty_level_at_the_sampled_k_points_from_the_vacuum_eV": {"r²SCAN+rVV10": [-6.16, -4.89], "HSE06+D3(BJ)": [-6.15, -4.33]}, "adatom's_rough_share_of_the_motion_along_the_path": 1.0, "atoms_around_the_adatom_A": "Au 0.00 0.00 0.00; O 0.72 -0.46 -2.85; O -0.72 1.74 -2.68; O -1.77 -1.33 -2.60; Si 0.63 1.10 -3.24; Si -0.32 -1.62 -3.23; O 1.90 1.85 -2.59; O 0.21 -3.03 -2.66"}, "saddle of the hop in another direction": {"energy_over_the_lowest_site_eV": 0.064, "nearest_neighbours_A": "1 O at 2.77, 1 Si at 3.50, 1 O at 3.58, 1 O at 3.61, 1 Si at 3.63", "height_over_the_clean_slab's_outermost_atom_A": 2.63, "most_displaced_atom_of_the_slab": "O, by 0.03 Å", "adatom's_Bader_charge_e": 0.0, "adatom's_Hirshfeld_moment_muB": 0.9, "cell's_moment_muB": 1.0, "highest_filled_and_lowest_empty_level_at_the_sampled_k_points_from_the_vacuum_eV": {"r²SCAN+rVV10": [-6.09, -4.81], "HSE06+D3(BJ)": [-6.07, -4.26]}, "adatom's_rough_share_of_the_motion_along_the_path": 1.0, "atoms_around_the_adatom_A": "Au 0.00 0.00 0.00; O -0.21 -0.40 -2.74; Si -0.73 1.04 -3.26; O 2.42 -0.28 -2.63; O 0.31 2.18 -2.86; Si 1.16 -1.05 -3.28; O -2.18 1.31 -2.63; O 1.23 -2.60 -2.85"}}, "in_the_other_searches": {"rev-vdW-DF2": {"lowest site": {"nearest_neighbours_A": "1 O at 3.25, 1 O at 3.30, 1 O at 3.37, 1 O at 3.97, 1 O at 4.04, 1 O at 4.19", "size_of_the_adatom's_moment_muB": 0.91}, "saddle of the easiest hop": {"nearest_neighbours_A": "1 O at 3.16, 1 O at 3.41, 1 Si at 3.64, 1 O at 3.84, 1 O at 3.86", "size_of_the_adatom's_moment_muB": 0.92}}}, "clean_surface": {"band_edges_on_a_Γ_centred_3x3_mesh_from_the_vacuum_eV": {"r²SCAN+rVV10": [-8.75, -2.25], "HSE06+D3(BJ)": [-9.68, -1.99]}, "the_same_at_the_k_points_of_the_adatom's_runs,_which_can_miss_the_edges": {"r²SCAN+rVV10": [-8.75, -2.25], "HSE06+D3(BJ)": [-9.68, -1.99]}}, "free_atom": {"moment_muB": {"r²SCAN+rVV10": 1.0, "rev-vdW-DF2": 1.0, "PBEsol": 1.0, "HSE06+D3(BJ)": 1.0}}, "run_times": ["r²SCAN+rVV10 relaxation of a clean slab (126 atoms): 133 s on 16 vCPUs (AMD EPYC).", "search for sites and paths on the learned potential PET-MAD-S v1.6.0 (127 atoms): 187 s on 16 vCPUs (AMD EPYC).", "r²SCAN+rVV10 single points that steer the search in the DFT code, 39 runs (127 atoms): 49 to 344 s each on 16 vCPUs (AMD EPYC, AMD EPYC 9755, Intel Xeon, Intel Xeon 6975P-C, Intel Xeon Platinum 8488C).", "search for sites and paths on the learned potential PET-OMat-S v1.0.0, corrected to the DFT points so far, 3 runs (127 atoms): 2,561 to 3,534 s each on 16 vCPUs (AMD EPYC).", "r²SCAN+rVV10 points that settle a minimum, and its search for lower states, in the DFT code, 5 runs (127 atoms): 359 to 1,890 s each on 16 vCPUs (AMD EPYC, AMD EPYC 9755, Intel Xeon, Intel Xeon 6975P-C).", "r²SCAN+rVV10 points that settle a saddle, and its search for lower states, in the DFT code, 17 runs (127 atoms): 251 to 2,287 s each on 16 vCPUs (AMD EPYC, AMD EPYC 9755, Intel Xeon, Intel Xeon 6975P-C).", "search for sites and paths on the learned potential PET-MAD-S v1.6.0, corrected to the DFT points so far, 12 runs (127 atoms): 182 to 2,223 s each on 16 vCPUs (AMD EPYC, Intel Xeon).", "r²SCAN+rVV10 single point of a clean slab, with the search for lower states, in the DFT code (126 atoms): 94 s on 16 vCPUs (AMD EPYC).", "r²SCAN+rVV10 states of a free atom in the DFT code (1 atoms): 41 s on 8 vCPUs (AMD EPYC).", "r²SCAN+rVV10 single point of a clean slab, for its band edges, in the DFT code (126 atoms): 9 s on one H200.", "r²SCAN+rVV10 single points for the adatom's vibrations in the DFT code, 3 runs (127 atoms): 218 to 419 s each on 16 vCPUs (AMD EPYC, Intel Xeon).", "rev-vdW-DF2 relaxation of a clean slab, 2 runs (126 atoms): 51 to 111 s each on 16 vCPUs (AMD EPYC).", "rev-vdW-DF2 single point of a clean slab, with the search for lower states, in the DFT code (126 atoms): 117 s on 16 vCPUs (AMD EPYC).", "rev-vdW-DF2 states of a free atom in the DFT code (1 atoms): 26 s on 8 vCPUs (AMD EPYC).", "rev-vdW-DF2 points that settle a minimum, and its search for lower states, in the DFT code, 3 runs (127 atoms): 125 to 447 s each on 16 vCPUs (AMD EPYC, Intel Xeon).", "rev-vdW-DF2 points that settle a saddle, and its search for lower states, in the DFT code, 6 runs (127 atoms): 145 to 780 s each on 16 vCPUs (AMD EPYC, Intel Xeon).", "rev-vdW-DF2 single points that steer the search in the DFT code, 20 runs (127 atoms): 36 to 248 s each on 16 vCPUs (AMD EPYC, Intel Xeon).", "PBEsol relaxation of a clean slab, 2 runs (126 atoms): 35 to 86 s each on 16 vCPUs (AMD EPYC).", "PBEsol single point of a clean slab, with the search for lower states, in the DFT code (126 atoms): 106 s on 16 vCPUs (AMD EPYC).", "PBEsol states of a free atom in the DFT code (1 atoms): 11 s on 8 vCPUs (AMD EPYC).", "PBEsol points that settle a minimum, and its search for lower states, in the DFT code (127 atoms): 190 s on 16 vCPUs (Intel Xeon).", "PBEsol points that settle a saddle, and its search for lower states, in the DFT code, 2 runs (127 atoms): 310 to 337 s each on 16 vCPUs (AMD EPYC).", "HSE06+D3(BJ) single point of a clean slab, with the search for lower states, in the DFT code (126 atoms): 33 s on one H200.", "HSE06+D3(BJ) states of a free atom in the DFT code (1 atoms): 36 s on 8 vCPUs (AMD EPYC).", "HSE06+D3(BJ) single point of a clean slab, for its band edges, in the DFT code (126 atoms): 13 s on one H100.", "HSE06+D3(BJ) single points, with the search for lower states, in the DFT code (127 atoms): 96 s on one H100."]}